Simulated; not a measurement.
{"formula": "Y2AuSi2", "space_group": "C2/m", "property": "Bader charges", "method": {"name": "r²SCAN, with Bader's analysis of the density", "program": "our DFT code", "known_error": "In our tests on over 100 crystals, our DFT code's and VASP's mean charges of an element differed by 0.01 e in the median, and by about 0.3 e at most, in perchlorates, where our DFT code's match a calculation with all the electrons."}, "notes": ["Sites are numbered by element in the order of the structure's list, and are given only where an element's atoms differ by 0.05 e or more.", "A Bader charge is not an oxidation state: in a salt it's usually smaller, and in an alloy it also counts how the atoms share the space.", "Our own script averages the atoms' charges, and gives any maximum of the density on a bond between two like atoms of a non-metal or metalloid to those atoms.", "Electrons between the atoms, as in an electride, count as an atom's unless the density has a maximum there.", "The values leave out spin–orbit coupling."], "caution": "The crystal's structure or ground state is in some doubt; see the notes after the results.", "values": {"mean_charges_e": {"Y": 1.6, "Au": -1.38, "Si": -0.91}, "charges_of_unlike_sites_e": {"Y1": 1.66, "Y2": 1.54, "Si1": -0.41, "Si2": -1.41}, "mean_basin_volumes_Å3": {"Y": 16.2, "Au": 25.1, "Si": 22.6}}, "structure": {"cell": {"a": 10.559, "b": 4.289, "c": 10.291, "beta": 118.29}, "sites": [["Y", "4i", 0.0071, 0, 0.3228], ["Y", "4i", 0.1886, 0, 0.1012], ["Au", "4i", 0.2734, 0, 0.6539], ["Si", "4i", 0.3692, 0, 0.4375], ["Si", "4i", 0.4792, 0, 0.1094]], "relaxed_in": "r²SCAN", "starting_structure": "a calculated one from the Alexandria database"}, "ground_state": {"method": "r²SCAN", "program": "our DFT code", "energy_above_hull_meV_per_atom": 42, "magnetic_order": "ferromagnetic", "kind_of_order_is_decided_in_this_method": false}, "notes_on_the_results": {"notes": ["The remaining notes are on the crystal's structure and ground state.", "The magnetic order is undecided, since a rougher run with opposed spins, which are slight within the atomic spheres, ended near or below parallel spins and wasn't followed up. DFT often gives a metal weak moments that the real one lacks, so this one's may not be real."]}, "run_times": {"this_property": ["Our DFT code, r²SCAN single point with Bader charges, 2 runs (10 atoms, 480 k-points, spin-polarised): 58 to 63 s each on 16 vCPUs (AMD EPYC)."]}}